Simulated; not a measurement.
{"formula": "Zn2Sn2As3P", "space_group": "C2", "property": "band gap", "method": {"name": "HSE06, without phonons or spin–orbit coupling, but for the values that name the coupling", "program": "dft"}, "notes": ["The change that spin–orbit coupling makes to the gap is from HSE06 made self-consistent with it.", "In our tests on 16 gaps under 4 eV, HSE06 with the coupling was 0.2 eV narrower than measured on average, and it can be 1 eV narrower in an ionic crystal."], "structure": {"cell": {"a": 12.963, "b": 5.793, "c": 5.776, "beta": 116.41}, "sites": [["Zn", "4c", 0.1207, 0, 0.8608], ["Sn", "4c", 0.1243, 0.4877, 0.3778], ["As", "2a", 0, 0.7659, 0], ["As", "4c", 0.25, 0.7416, 0.7769], ["P", "2b", 0, 0.2249, 0.5]], "relaxed_in": "r²SCAN+rVV10", "starting_structure": "a calculated one from the Open Quantum Materials Database"}, "values": {"band_gap_eV": 0.97, "gap_type": "direct", "valence_top_at": "Γ", "conduction_bottom_at": "Γ", "least_direct_gap_eV": 0.97, "band_gap_with_spin_orbit_eV": 0.88, "least_direct_gap_with_spin_orbit_eV": 0.88}, "ground_state": {"method": "r²SCAN+rVV10", "program": "dft", "energy_above_hull_meV_per_atom": 2, "band_gap_eV": 0.57, "band_gap_with_spin_orbit_eV": 0.5, "magnetic_order": "none"}, "notes_on_the_results": {"on_the_method": {"known_error": "In our tests on 27 semiconductors to which it gave under 1 eV, HSE06 missed the measured gap by 0.2 eV on average."}}, "run_times": {"this_property": ["HSE06 single point with band energies (8 atoms, 75 k-points, bands at 3 k-points): 81 s on 16 vCPUs (AMD EPYC).", "HSE06 single point (8 atoms, 16 k-points): 14 s on 16 vCPUs (AMD EPYC).", "HSE06+SOC single point (8 atoms, 16 k-points): 59 s on 16 vCPUs (AMD EPYC).", "Together these used 41 vCPU-minutes."]}}